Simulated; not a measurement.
{"formula": "TaPd2Cu", "space_group": "I4/mmm", "property": "orbital make-up of the electronic states", "method": {"name": "r²SCAN, with Löwdin's projections of the states", "program": "our DFT code", "known_error": "In our tests on 61 crystals, our DFT code and VASP agreed within 0.05 eV on a centre and 1 point on a share nine times in ten, but another choice of orbitals often changes a share by 10 to 60% of itself, and typically moves a centre by 0.1 eV, or by 0.3 for an early metal's d and 0.7 for a metal's p."}, "notes": ["Our DFT code projects the states on free atoms' orbitals, made orthogonal by Löwdin's method, and our own script averages over energy, so counts and shares are approximate.", "A shell's centre is the mean energy of the middle 80% of its filled states, over all its element's atoms, and its marks are the means around their 10% and 90% points. Its count includes its share of the bonds, so a formally empty shell has one too.", "Energies are from the Fermi level, and states are counted down to −12 eV, or −17 for Ta 5d. A shell may have gaps between its marks, so its centre is a mean and needn't be a level. Weight in a distant band can pull a mark far out, and the centre too.", "Densities of states are of both spins, and are converged to about 5%, except beside narrow peaks and in dips. Those at the Fermi level are averaged over about 0.1 eV, so beside a steep edge they take in its tail.", "The rest of the states lies in shells that aren't named, such as most elements' outer s, or in no orbital, as between the atoms. Most metals' empty p shells aren't projected on, so their neighbours' counts and shares take in part of that weight.", "These states are calculated without spin–orbit coupling, which would split Ta 5d."], "values": {"filled_shells": {"Ta 5d": {"electrons_per_atom": 3.9, "centre_eV": -3.35, "lower_mark_eV": -6.1, "upper_mark_eV": -0.6}, "Pd 4d": {"electrons_per_atom": 9.2, "centre_eV": -4.3, "lower_mark_eV": -6.0, "upper_mark_eV": -2.4}, "Cu 3d": {"electrons_per_atom": 9.7, "centre_eV": -3.43, "lower_mark_eV": -5.0, "upper_mark_eV": -2.3}}, "states_at_the_fermi_level_per_eV_per_atom": 0.44, "mean_states_per_eV_per_atom_in_ranges_from_the_fermi_level": {"−1.5 to 0 eV": 0.35, "−0.3 to 0 eV": 0.28, "0 to 0.3 eV": 0.74, "0 to 1.5 eV": 0.76}, "shares_at_the_fermi_level_percent": {"Ta 5d": 65, "Pd 4d": 19, "Cu 3d": 4, "the rest": 12}, "states_at_the_fermi_level_per_eV_per_atom_of_its_element": {"Ta 5d": 1.16, "Pd 4d": 0.17, "Cu 3d": 0.066}}, "structure": {"cell": {"a": 3.867, "c": 7.765}, "sites": [["Ta", "2a", 0, 0, 0], ["Pd", "4d", 0, 0.5, 0.25], ["Cu", "2b", 0, 0, 0.5]], "relaxed_in": "r²SCAN", "starting_structure": "a calculated one from the Alexandria database"}, "ground_state": {"method": "r²SCAN", "program": "our DFT code", "energy_above_hull_meV_per_atom": 26, "magnetic_order": "none"}, "notes_on_the_results": {"notes": ["Within 1.5 eV of the Fermi level the density of states, per eV and atom and averaged over about 0.1 eV, is highest (0.95) at +0.60 eV. Within 1.5 eV of the Fermi level it is lowest (0.25) at −0.20 eV."]}, "run_times": {"this_property": ["Our DFT code, r²SCAN single point with density of states (4 atoms, 10×10×10 k-mesh, 19×19×19 k-mesh for the density of states): 33 s on 4 vCPUs (AMD EPYC)."]}}